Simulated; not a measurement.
{"formula": "NaAc(CN2)2", "space_group": "I422", "property": "band gap", "method": {"name": "HSE06, without phonons or spin–orbit coupling, but for the values that name the coupling", "program": "dft", "known_error": "In our tests on crystals other than halides to which it gave 4 to 6 eV, HSE06 missed 14 measured band gaps by 0.4 eV on average, nearly always too narrow, and 28 edges of absorption by as much, either way."}, "notes": ["HSE06's band edges were sought on its k-mesh, at points where the ground state's bands lie at or near their edges, and where its own levels pointed to a narrower gap. So a place that symmetry doesn't fix is usually taken from those bands, and is only rough.", "The change that spin–orbit coupling makes to the gap is from HSE06 made self-consistent with it.", "Coordinates of k are in the reciprocal axes of the conventional cell."], "values": {"band_gap_eV": 4.66, "gap_type": "indirect", "valence_top_at": "near k = (0.22, 0.22, 0)", "conduction_bottom_at": "zone-boundary point k = (0.5, 0.5, 0)", "least_direct_gap_eV": 4.87, "least_direct_gap_at": "zone-boundary point k = (0, 0, 1)", "band_gap_with_spin_orbit_eV": 4.59, "least_direct_gap_with_spin_orbit_eV": 4.88}, "structure": {"cell": {"a": 5.78, "c": 6.566}, "sites": [["Na", "2a", 0, 0, 0], ["Ac", "2b", 0, 0, 0.5], ["C", "4d", 0, 0.5, 0.25], ["N", "8j", 0.3497, 0.8497, 0.25]], "relaxed_in": "r²SCAN", "starting_structure": "a calculated one from the Alexandria database"}, "ground_state": {"method": "r²SCAN", "program": "dft", "energy_above_hull_meV_per_atom": 5, "band_gap_eV": 3.97, "band_gap_with_spin_orbit_eV": 3.92, "magnetic_order": "none"}, "run_times": {"this_property": ["HSE06 single point with band energies, 2 runs (8 atoms): 15 s (32 k-points, bands at 1 k-point) and 18 s (75 k-points, bands at 6 k-points) on 16 vCPUs (Intel Xeon).", "HSE06+SOC single point with band energies (8 atoms, 32 k-points, bands at 1 k-point): 2.8 min on 16 vCPUs (Intel Xeon).", "Together these used 54 vCPU-minutes."]}}